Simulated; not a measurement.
{"formula": "Ni2ZnAs", "space_group": "P2_1/c", "property": "Bader charges", "method": {"name": "r²SCAN, with Bader's analysis of the density", "program": "our DFT code", "known_error": "In our tests on over 100 crystals, our DFT code's and VASP's mean charges of an element differed by 0.01 e in the median, and by about 0.3 e at most, in perchlorates, where our DFT code's match a calculation with all the electrons."}, "notes": ["Sites are numbered by element in the order of the structure's list, and are given only where an element's atoms differ by 0.05 e or more.", "A Bader charge is not an oxidation state: in a salt it's usually smaller, and in an alloy it also counts how the atoms share the space.", "Our own script averages the atoms' charges, and gives any maximum of the density on a bond between two like atoms of a non-metal or metalloid to those atoms.", "Electrons between the atoms, as in an electride, count as an atom's unless the density has a maximum there."], "structure": {"cell": {"a": 6.758, "b": 5.79, "c": 5.421, "beta": 91.1}, "sites": [["Ni", "4e", 0.0866, 0.1957, 0.4898], ["Ni", "4e", 0.3477, 0.6749, 0.0057], ["Zn", "4e", 0.3817, 0.1203, 0.1951], ["As", "4e", 0.1472, 0.5584, 0.316]], "relaxed_in": "r²SCAN", "starting_structure": "a calculated one from the Alexandria database"}, "values": {"mean_charges_e": {"Ni": -0.06, "Zn": 0.33, "As": -0.21}, "charges_of_unlike_sites_e": {"Ni1": 0.01, "Ni2": -0.13}, "mean_basin_volumes_Å3": {"Ni": 12.1, "Zn": 13.1, "As": 15.8}}, "ground_state": {"method": "r²SCAN", "program": "our DFT code", "energy_above_hull_meV_per_atom": 76, "magnetic_order": "none"}, "run_times": {"this_property": ["Our DFT code, r²SCAN single point with Bader charges (16 atoms, 420 k-points): 49 s on 16 vCPUs (Intel Xeon)."]}}